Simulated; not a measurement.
{"formula": "Sc3In3HfSe8", "space_group": "R-3m", "property": "band gap", "method": {"name": "HSE06, without phonons or spin–orbit coupling, but for the values that name the coupling", "program": "dft", "known_error": "In our tests on 27 semiconductors to which it gave under 1 eV, HSE06 missed the measured gap by 0.2 eV on average."}, "notes": ["HSE06's band edges were sought on its k-mesh, at points where the ground state's bands lie at or near their edges, and where its own levels pointed to a narrower gap. So a place that symmetry doesn't fix is usually taken from those bands, and is only rough.", "The change that spin–orbit coupling makes to the gap is from HSE06 made self-consistent with it.", "Coordinates of k are in the reciprocal axes of the conventional cell."], "values": {"band_gap_eV": 0.41, "gap_type": "indirect, but nearly direct", "valence_top_at": "zone-boundary point k = (0, 0, 1.5)", "conduction_bottom_at": "near k = (0, 0, 0.9)", "least_direct_gap_eV": 0.43, "least_direct_gap_at": "zone-boundary point k = (0, 0, 1.5)", "band_gap_with_spin_orbit_eV": 0.39, "least_direct_gap_with_spin_orbit_eV": 0.4}, "structure": {"cell": {"a": 7.708, "c": 22.849}, "sites": [["Sc", "9d", 0.5, 0, 0.5], ["In", "9e", 0.5, 0, 0], ["Hf", "3b", 0, 0, 0.5], ["Se", "6c", 0, 0, 0.2334], ["Se", "18h", 0.165, 0.835, 0.5673]], "relaxed_in": "r²SCAN+rVV10", "starting_structure": "a calculated one from the Alexandria database"}, "ground_state": {"method": "r²SCAN+rVV10", "program": "dft", "energy_above_hull_meV_per_atom": 27, "band_gap_eV": 0.07, "band_gap_with_spin_orbit_eV": 0.0, "magnetic_order": "none"}, "notes_on_the_results": {"notes": ["At their nearest, the two edges' k-points lie 0.16 Å⁻¹ apart."]}, "run_times": {"this_property": ["HSE06 single point with band energies, 6 runs (15 atoms): from 25 s (16 k-points, bands at 3 k-points) to 75 s (50 k-points, bands at 3 k-points) on 16 vCPUs (AMD EPYC), summing to 4.8 min.", "HSE06+SOC single point with band energies, 2 runs (15 atoms, 25 k-points): 5.1 min (bands at 2 k-points) and 6.8 min (bands at 3 k-points) on 16 vCPUs (AMD EPYC).", "Together these used 4.4 vCPU-hours."]}}